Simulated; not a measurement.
{"formula": "La2ZnTiO6", "space_group": "P2_1/c", "property": "orbital make-up of the electronic states", "method": {"name": "r²SCAN, with Löwdin's projections of the states", "program": "our DFT code", "known_error": "In our tests on 61 crystals, our DFT code and VASP agreed within 0.05 eV on a centre and 1 point on a share nine times in ten, but another choice of orbitals often changes a share by 10 to 60% of itself, and typically moves a centre by 0.1 eV, or by 0.3 for an early metal's d and 0.7 for a metal's p."}, "notes": ["Our DFT code projects the states on free atoms' orbitals, made orthogonal by Löwdin's method, and our own script averages over energy, so counts and shares are approximate.", "A shell's centre is the mean energy of the middle 80% of its filled states, over all its element's atoms, and its marks are the means around their 10% and 90% points. Its count includes its share of the bonds, so a formally empty shell has one too.", "What a shell has below the lowest energy that is counted, as in the 2s bands of N, O and F, is left out, so its count can be short.", "In our tests against measurement (in arXiv:1505.05245 and arXiv:2007.11150), r²SCAN put the d states of Zn and Cd 1.6 to 3.2 eV too high.", "Energies are from the valence-band top, and states are counted down to −12 eV, or −17 for Zn 3d. A shell may have gaps between its marks, so its centre is a mean and needn't be a level. Weight in a distant band can pull a mark far out, and the centre too.", "The shares of the highest filled and the lowest empty state are means over any states that are degenerate with them. Those within 0.3 eV can differ, since a flatter band nearby can outweigh that state.", "The rest of the states lies in shells that aren't named, such as most elements' outer s, or in no orbital, as between the atoms. Most metals' empty p shells aren't projected on, so their neighbours' counts and shares take in part of that weight.", "The d shell of La is wide enough to take in part of the neighbours' states, so its weight in the filled states can be too high.", "The f shell of La is empty in the free atom, so its count is mixed in from other states, and its weight in the filled states depends much on the projection.", "r²SCAN puts the empty f levels of La too low, so their share of the lowest empty states can be too high.", "The remaining notes are on the crystal's structure and ground state.", "In a wide-gap oxide of Ti, V, Nb, Ta, Mo or W, the gap in r²SCAN is typically 0 to 15% below the measured edge of absorption, by our tests."], "structure": {"cell": {"a": 5.567, "b": 5.631, "c": 9.649, "beta": 125.18}, "sites": [["La", "4e", 0.2571, 0.0391, 0.7492], ["Zn", "2a", 0, 0, 0], ["Ti", "2d", 0.5, 0, 0.5], ["O", "4e", 0.1774, 0.0205, 0.2587], ["O", "4e", 0.2622, 0.7019, 0.042], ["O", "4e", 0.3435, 0.2189, 0.0444]], "relaxed_in": "r²SCAN", "starting_structure": "a measured one from the Crystallography Open Database"}, "values": {"filled_shells": {"La 5d": {"electrons_per_atom": 1.1, "centre_eV": -2.8, "lower_mark_eV": -4.6, "upper_mark_eV": -1.2}, "La 4f": {"electrons_per_atom": 0.2, "centre_eV": -1.81, "lower_mark_eV": -3.8, "upper_mark_eV": -0.7}, "Zn 3d": {"electrons_per_atom": 9.9, "centre_eV": -4.36, "lower_mark_eV": -5.1, "upper_mark_eV": -1.8}, "Ti 3d": {"electrons_per_atom": 1.9, "centre_eV": -3.11, "lower_mark_eV": -4.7, "upper_mark_eV": -1.5}, "O 2p": {"electrons_per_atom": 4.9, "centre_eV": -2.19, "lower_mark_eV": -4.4, "upper_mark_eV": -0.6}}, "shares_within_0.3_eV_of_the_valence_band_top_percent": {"O 2p": 82, "Zn 3d": 13, "La 5d": 1, "La 4f": 1, "Ti 3d": 1, "the rest": 3}, "shares_within_0.3_eV_of_the_conduction_band_bottom_percent": {"Ti 3d": 73, "O 2p": 12, "La 5d": 6, "La 4f": 6, "the rest": 3}, "shares_of_the_highest_filled_state_percent": {"O 2p": 85, "Zn 3d": 12, "the rest": 3}, "shares_of_the_lowest_empty_state_percent": {"Ti 3d": 72, "La 4f": 9, "O 2p": 9, "La 5d": 6, "the rest": 3}}, "ground_state": {"method": "r²SCAN", "program": "our DFT code", "energy_above_hull_meV_per_atom": 0, "magnetic_order": "none"}, "run_times": {"this_property": ["Our DFT code, r²SCAN single point with density of states (20 atoms, 100 k-points, 700-point k-mesh for the density of states): 38 s on 16 vCPUs (AMD EPYC)."]}}